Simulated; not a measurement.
{"formula": "Ba2ThS4", "space_group": "Pbam", "property": "orbital make-up of the electronic states", "method": {"name": "r²SCAN+rVV10, with Löwdin's projections of the states", "program": "our DFT code", "known_error": "In our tests on 61 crystals, our DFT code and VASP agreed within 0.05 eV on a centre and 1 point on a share nine times in ten, but another choice of orbitals often changes a share by 10 to 60% of itself, and typically moves a centre by 0.1 eV, or by 0.3 for an early metal's d and 0.7 for a metal's p."}, "notes": ["Our DFT code projects the states on free atoms' orbitals, made orthogonal by Löwdin's method, and our own script averages over energy, so counts and shares are approximate.", "A shell's centre is the mean energy of the middle 80% of its filled states, over all its element's atoms, and its marks are the means around their 10% and 90% points. Its count includes its share of the bonds, so a formally empty shell has one too.", "Energies are from the valence-band top, and states are counted down to −12 eV, or −17 for Ba 5p, Th 6d and S 3p. A shell may have gaps between its marks, so its centre is a mean and needn't be a level. Weight in a distant band can pull a mark far out, and the centre too.", "The shares of the highest filled and the lowest empty state are means over any states that are degenerate with them. Those within 0.3 eV can differ, since a flatter band nearby can outweigh that state.", "In reality the 5f states of Th are much changed by spin–orbit coupling and by correlation, which are left out, so their figures are only a rough guide.", "The rest of the states lies in shells that aren't named, such as most elements' outer s, or in no orbital, as between the atoms. Most metals' empty p shells aren't projected on, so their neighbours' counts and shares take in part of that weight.", "The empty d shell of Ba is projected on for the shares, and not for the counts.", "The d shells of Ba and Th are wide enough to take in part of the neighbours' states, so their weight in the filled states can be too high.", "The f shell of Th is empty in the free atom, so its count is mixed in from other states, and its weight in the filled states depends much on the projection.", "r²SCAN puts the empty f levels of Th too low, so their share of the lowest empty states can be too high.", "These states are calculated without spin–orbit coupling, which would split Ba 5p, Th 5f and Th 6d.", "The remaining notes are on the crystal's structure and ground state.", "The gap in r²SCAN+rVV10 is typically 20 to 30% too narrow, by our tests."], "values": {"filled_shells": {"Ba 5p": {"electrons_per_atom": 6.0, "centre_eV": -11.57, "lower_mark_eV": -12.3, "upper_mark_eV": -10.2}, "Th 6d": {"electrons_per_atom": 2.2, "centre_eV": null, "lower_mark_eV": null, "upper_mark_eV": -1.1}, "Th 5f": {"electrons_per_atom": 0.6, "centre_eV": -0.71, "lower_mark_eV": -3.7, "upper_mark_eV": -0.1}, "S 3p": {"electrons_per_atom": 5.1, "centre_eV": -1.17, "lower_mark_eV": -2.2, "upper_mark_eV": -0.3}}, "shares_within_0.3_eV_of_the_valence_band_top_percent": {"S 3p": 85, "Th 5f": 7, "Ba 5d": 3, "Th 6d": 1, "the rest": 4}, "shares_within_0.3_eV_of_the_conduction_band_bottom_percent": {"Ba 5d": 49, "Th 6d": 29, "S 3p": 6, "Th 5f": 5, "the rest": 12}, "shares_of_the_highest_filled_state_percent": {"S 3p": 87, "Th 5f": 9, "the rest": 4}, "shares_of_the_lowest_empty_state_percent": {"Ba 5d": 53, "Th 6d": 29, "S 3p": 5, "the rest": 13}}, "structure": {"cell": {"a": 7.735, "b": 12.55, "c": 4.379}, "sites": [["Ba", "4g", 0.0788, 0.3186, 0], ["Th", "2b", 0, 0, 0.5], ["S", "4g", 0.2219, 0.0494, 0], ["S", "4h", 0.1364, 0.7992, 0.5]], "relaxed_in": "r²SCAN+rVV10", "starting_structure": "a calculated one from the Alexandria database"}, "ground_state": {"method": "r²SCAN+rVV10", "program": "our DFT code", "energy_above_hull_meV_per_atom": 14, "magnetic_order": "none"}, "notes_on_the_results": {"notes": ["Part of Th 6d lies far down, among the s bands, which pull its lower mark down to −11.1 eV, and can pull its centre too, which comes out at −3.04 eV, so neither is given as a value.", "The highest energy at which Ba 5p holds most of the states is −11.28 eV, with no empty range between that and the next filled states."]}, "run_times": {"this_property": ["Our DFT code, r²SCAN+rVV10 single point with density of states, 2 runs (14 atoms, 72 k-points, 455-point k-mesh for the density of states): 20 to 41 s each on 16 vCPUs.", "Of these, the runs added for the analysis of the shells (methods run: r²SCAN+rVV10) used 5.3 vCPU-minutes.", "Of these, the runs added for the analysis of the band edges (methods run: r²SCAN+rVV10) used 11 vCPU-minutes.", "A calculation may also rest on runs that weren't added for it."]}}